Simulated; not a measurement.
{"material": "amorphous C₄₉H₂₄Si₁₇N₁₀ at 1.893 g/cm³", "nominal_atomic_percent": {"C": 49.0, "H": 24.0, "N": 10.0, "Si": 17.0}, "how_its_cells_were_made": "Learned potentials (NEPs) cooled 6 melts of about 120 atoms (starting temperature 3500 to 4000 K) at 7.7 to 35 K/ps, at the stated density. Of several coolings of each, the amorphous one of lowest energy was annealed by the learned potential PET-MAD. The amorphous ones were 6 from NEP89. VASP, in r²SCAN+rVV10 without spin, then relaxed each glass's atoms at 0 K. Springs hindered gas molecules from forming while it was hot. The density is an input. So fast a quench leaves far more dangling bonds than a real film has, and the composition may really crystallise or unmix.", "cell": "Number 4 of 6. One cell's values scatter about the glass's.", "atoms_in_the_cell": {"C": 58, "H": 28, "N": 12, "Si": 20}, "structure": {"method": "A learned potential's quench, last relaxed in r²SCAN+rVV10 by our DFT code.", "cubic_cell_side_angstrom": 10.846, "positions_angstrom": {"C": [[7.89, 4.58, 4.58], [2.13, 10.02, 2.71], [6.66, 2.01, 2.87], [6.96, 1.17, 1.8], [2.21, 9.46, 9.63], [4.91, 10.32, 6.33], [4.39, 10.49, 7.74], [8.21, 0.48, 1.74], [8.73, 10.81, 0.53], [4.17, 6.03, 3.36], [2.9, 6.36, 2.64], [3.02, 4.26, 4.71], [6.18, 7.93, 1.07], [10.06, 10.38, 0.42], [9.13, 9.22, 6.77], [7.81, 7.06, 3.34], [8.94, 0.8, 5.61], [4.36, 10.2, 3.91], [0.12, 4.19, 1.89], [5.74, 10.01, 3.68], [5.47, 4.58, 4.78], [8.03, 3.26, 10.2], [9.41, 8.04, 7.34], [6.6, 6.35, 3.54], [5.32, 2.61, 2.59], [6.53, 5.68, 8.01], [5.34, 6.69, 2.99], [4.24, 4.99, 4.32], [5.9, 1.2, 0.84], [1.85, 9.06, 0.29], [3.96, 10.27, 5.3], [9.07, 5.32, 4.46], [1.36, 9.87, 1.5], [0.09, 3.43, 3.12], [3.54, 10.15, 2.75], [5.27, 7.74, 2.01], [4.89, 2.01, 1.28], [0.96, 10.41, 6.87], [1.43, 10.05, 3.95], [10.2, 10.51, 2.87], [3.66, 2.34, 0.64], [8.47, 0.96, 4.18], [3.38, 7.44, 7.51], [6.62, 9.86, 4.71], [7.23, 4.07, 0.37], [2.23, 2.19, 9.47], [8.93, 0.33, 2.97], [7.57, 2.1, 3.98], [8.0, 3.17, 4.79], [6.64, 5.18, 4.33], [0.13, 4.81, 0.84], [8.99, 6.6, 3.87], [10.35, 10.02, 9.83], [3.29, 1.79, 10.3], [0.07, 10.21, 4.05], [6.27, 10.15, 6.05], [0.0, 10.25, 1.6], [1.4, 2.51, 8.62]], "H": [[5.91, 0.65, 10.75], [10.29, 7.49, 6.94], [7.63, 9.53, 4.48], [5.54, 3.7, 5.42], [6.66, 5.54, 6.93], [6.08, 9.9, 2.66], [2.57, 3.8, 3.83], [5.21, 10.83, 8.39], [6.16, 4.12, 0.12], [2.6, 7.41, 2.79], [4.6, 2.38, 3.39], [3.24, 3.47, 5.43], [3.94, 1.05, 9.86], [7.58, 5.11, 0.43], [3.64, 0.44, 7.76], [4.43, 8.41, 2.14], [4.06, 10.22, 1.8], [9.9, 7.19, 3.75], [0.97, 2.77, 3.2], [10.07, 2.75, 3.09], [3.03, 3.1, 1.1], [3.01, 6.22, 1.56], [8.91, 2.79, 10.66], [7.8, 7.98, 2.77], [2.06, 5.74, 2.94], [5.35, 3.7, 2.51], [7.31, 3.66, 1.37], [2.64, 8.4, 0.63]], "N": [[7.73, 0.5, 8.5], [10.6, 3.38, 6.17], [4.07, 5.24, 8.82], [8.34, 3.06, 7.64], [7.87, 5.85, 8.67], [10.38, 4.6, 8.82], [1.54, 6.51, 9.66], [10.02, 7.11, 10.03], [5.02, 8.07, 9.34], [5.67, 2.63, 8.58], [7.74, 8.71, 9.48], [1.72, 5.01, 7.23]], "Si": [[6.3, 8.51, 10.33], [8.7, 4.3, 8.79], [3.68, 8.96, 8.62], [2.51, 7.64, 5.94], [2.54, 5.98, 8.39], [0.55, 3.82, 7.66], [1.78, 5.43, 5.54], [8.71, 7.37, 8.92], [9.06, 2.57, 6.18], [7.31, 2.2, 8.78], [0.1, 5.65, 10.07], [10.68, 4.44, 4.75], [2.19, 9.92, 5.61], [7.83, 10.59, 6.9], [10.29, 10.34, 5.81], [0.66, 8.14, 10.0], [0.91, 10.29, 8.67], [8.49, 10.28, 9.62], [5.39, 4.22, 8.57], [4.95, 6.71, 8.31]]}}, "density": {"method": "It's an input.", "g_per_cm3": 1.89}, "pressure": {"method": "The static pressure at that density, in r²SCAN+rVV10 by our DFT code.", "known_error": "It was within 1.5 GPa of VASP's in 19 films. It depends on the quench, and isn't a prediction of a deposited film's stress.", "gpa": -0.1}, "thermal_conductivity": {"method": "Calculated by the harmonic theory of Allen and Feldman, in r²SCAN+rVV10 without spin, by our plane-wave PAW DFT code. That relaxed the cell's atoms again at its volume, to 0.003 eV/Å, and found its force constants by perturbation theory, at 500 eV and the k-point (¼, ¼, ¼). They were interpolated to 4×4×4 wavevectors. The long-ranged forces of the Born charges are left out in this cell, where the filled and empty levels at that k-point, which may be a defect's, lie within 0.5 eV, and the levels there are smeared by 0.05 eV. A mode's diffusivity sums its couplings to the others by the heat flux, and we gave that sum's delta function a Gaussian's standard deviation of 2.1 meV, which is four spacings of the lower half of the modes. The modes have Bose–Einstein statistics, and the structure is frozen at every temperature. Anharmonicity, the long free paths of sound waves, any electrons' heat and a film's interfaces are left out.", "known_error": "It failed its check, and can read far too low. For 17 films of silicon nitride, silicon and carbon at room temperature, it gave a median 0.7 of the measured value, and 0.4 to 1.0 for eight in ten. It told them apart no better than one constant does. Hydrogenated silicon came out at a third of the measured value, and a bulk diamond-like carbon at under a tenth. Three carbon films read 0.8 to 1.5 at room temperature, and 0.4 to 0.9 at 100 K.", "at_300_k_w_per_m_k": 0.857, "along_x_y_and_z_at_300_k_w_per_m_k": [1.1, 0.561, 0.911], "by_temperature_w_per_m_k": {"100 K": 0.372, "150 K": 0.556, "200 K": 0.69, "250 K": 0.787, "300 K": 0.857, "400 K": 0.948, "500 K": 1.0, "600 K": 1.03}}, "run_times": ["r²SCAN+rVV10 relaxation, perturbation theory and Allen–Feldman sums in our DFT code (118 atoms): 626 s on 16 vCPUs (AMD EPYC)."]}